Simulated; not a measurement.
{"formula": "Cs3BiF7", "space_group": "Cm", "property": "a calculation that gave no result", "of": {"calculation": "magnetocrystalline anisotropy", "settings": {"functional": "r2SCAN", "self-consistent": false}}, "method": {"name": "magnetocrystalline anisotropy, for the crystal as relaxed in r²SCAN", "program": "dft"}, "notes": ["The remaining notes are on the crystal's structure and ground state.", "r²SCAN can choose the wrong magnetic order, or give one to a crystal that really has none."], "caution": "The crystal's structure or ground state is in some doubt; see the notes after the results.", "structure": {"cell": {"a": 9.864, "b": 9.193, "c": 7.371, "beta": 130.12}, "sites": [["Cs", "2a", 0, 0, 0], ["Cs", "4b", 0.0119, 0.2637, 0.5594], ["Bi", "2a", 0.5486, 0, 0.1063], ["F", "2a", 0.3721, 0, 0.1883], ["F", "2a", 0.7052, 0, 0.9945], ["F", "2a", 0.8128, 0, 0.4815], ["F", "4b", 0.112, 0.2754, 0.2493], ["F", "4b", 0.3715, 0.1457, 0.8062]], "relaxed_in": "r²SCAN", "starting_structure": "a calculated one from the Alexandria database"}, "ground_state": {"method": "r²SCAN", "program": "dft", "energy_above_hull_meV_per_atom": 42, "magnetic_order": "ferromagnetic", "kind_of_order_is_decided_in_this_method": false}, "notes_on_the_results": {"notes": ["The anisotropy is not settled, since second variation couldn't be solved, and self-consistent runs alone aren't made for an order of so low a symmetry. The finest k-mesh has 60 points, with a smearing of 0.05 eV.", "The remaining notes are on the crystal's structure and ground state.", "The magnetic order is undecided, since a rougher run with opposed spins, which are slight within the atomic spheres, ended near or below parallel spins and wasn't followed up.", "In r²SCAN, a gap as narrow as this crystal's is often half the real one, or less.", "By the formula's charges, its Bi has a partly filled s shell, so in the real crystal those ions may split into two valences, and have no moments. In our tests the lowest forms of BaBiO₃, SrBiO₃ and BiO₂ had two Bi sites and no moments."]}, "run_times": {"this_calculation": ["r²SCAN single point with force-theorem magnetic anisotropy, stopped by an error (11 atoms, 60 k-points, spin-polarised): 48 s on 16 vCPUs (Intel Xeon).", "r²SCAN single point (11 atoms, 60 k-points, spin-polarised): 36 s on 4 vCPUs (Intel Xeon).", "pymatgen, Ewald sums of magnetic dipoles: 1 s on 4 vCPUs (AMD EPYC).", "Together these used 15 vCPU-minutes."]}}